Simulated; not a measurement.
{"material": "amorphous SiO₂/largely crystalline HfO₂ with an oxide layer of 75% Ti and 25% Te", "family": "dipole layers between amorphous silica and largely crystalline hafnia", "design": {"dopant": "Ti", "codopant": "Te", "share": 25}, "added_cations_1e14_per_cm2": {"Te": 1.81, "Ti": 5.44}, "method": "Learned potentials made this structure. NEP89 quenched the two films, and PET-MAD relaxed them, and then, with every mass set to 25 u, melted the middle of the stack at 5000 K, held it at 3200 K for 4.5 ps, cooled it to 1400 K in 9 ps and then to 100 K, and relaxed it. r²SCAN at 500 eV (PAW, Γ point, dipole correction) then relaxed it for up to 12 steps, towards 0.12 eV/Å. Atoms tagged 0 stayed where the potentials put them, and those tagged 2 moved as one body. The undoped stacks' and crystalline oxides' values were calculated beforehand in the DFT code, with the same PAW files. A threshold shift is the vacuum step of a blank, which is the same stack with a layer of HfO₂, less this stack's.", "check_against_measurements": "This method missed its check: for six elements, differences between mean shifts were 0.32 V off, where 0.25 was allowed and predicting no change gives 0.44. That supports a large change's direction, and not its size. The other quantities are unchecked. No measured shift was compared for Te. Measured with Ti alone, in other stacks: about +0.25 V for 1 nm of its oxide (Maeng et al., Applied Physics Letters 96, 082905, 2010).", "limits": "There is no silicon channel, gate metal or fixed charge, and the layer was put at the interface by hand. The potentials have no explicit long-range electrostatics. PET-MAD's energies favour large dipoles more than r²SCAN's do, so it probably exaggerates differences between layers. The slab's free faces can set its gap. The melt's height is fixed by an assumed volume for each oxide, which the added thickness mostly repeats.", "note": "This is one small glass. Its step scatters from glass to glass by 0.6 to 1.2 V, depending on the layer, so only the mean of many is a prediction. A state's shares are as the DFT code divides it among the atoms, and another division would give other shares.", "zero_of_the_shifts": "The blank only adds HfO₂ to HfO₂, which should shift nothing, yet its vacuum step lies 0.26 ± 0.05 V from that of the stack with no layer, for an unknown cause. So the zero of these shifts is unsure by about that much, and those from the blank were mostly more negative than the measured ones.", "threshold_shift_of_all_cells_V": {"mean": -0.373, "standard_error": 0.063, "cells": 126, "mean_from_the_stack_with_no_layer": -0.104}, "r2SCAN": {"vacuum_step_hafnia_less_silica_eV": -1.672, "slab_gap_eV": 3.134, "highest_filled_state_shares": {"Si": 0.02, "O": 0.9, "Hf": 0.01, "Ti": 0.03, "Te": 0.05}, "lowest_empty_state_shares": {"Si": 0.0, "O": 0.21, "Hf": 0.05, "Ti": 0.73, "Te": 0.01}, "threshold_shift_V": 0.199, "largest_force_left_eV_per_angstrom": 0.568, "dopants": {"Te": {"effective_coordination_number": 2.95, "oxygen_bond_angstrom": 1.893, "share_of_its_oxygens_on_Si": 0.0, "share_of_its_oxygens_on_Hf": 0.67}, "Ti": {"effective_coordination_number": 4.43, "oxygen_bond_angstrom": 1.886, "share_of_its_oxygens_on_Si": 0.21, "share_of_its_oxygens_on_Hf": 0.58}}, "Si_O_Si_bridges": 45, "oxygens_on_one_Si": 6, "O_O_bonds": 0}, "structure_from_the_learned_potentials": {"cell_angstrom": [10.5, 10.5, 29.0], "elements": "Si Si O O O O O Si O O Si O O O Si O O O Si O O Si Si O O O O Si O O O O Si O Si O Si O Si O O O O O Si O Si Si Si O O Si Si O O O O O O Si O O O O O Si O Si Si O Si O O O O Hf O Hf Hf Hf O O O O O O Hf Hf Hf O O O Hf Hf Hf O O O O O Hf O O O O Hf Hf O O Hf O Hf O O O Hf Hf O O O Hf Hf O O Hf O Hf Hf O Hf O Hf O O O O O O O O O O O O O O Ti O Ti O O Te O Te O Ti O O O O Ti O Ti Ti O O O O", "tags": "000111010100000011001001000110110001111011011111100000000101101100010110222122122112112112122112112122221111222212121212121111222122111111112222111111111111111111111111", "positions_angstrom": [[7.484, 8.54, 6.1], [7.099, 0.85, 6.088], [1.597, 6.34, 5.757], [5.42, 0.425, 11.885], [4.838, 6.22, 11.504], [8.199, 0.228, 11.521], [4.735, 9.194, 8.766], [1.814, 9.281, 11.431], [6.748, 2.186, 5.222], [9.064, 2.926, 10.861], [2.865, 2.581, 6.224], [6.34, 3.605, 7.332], [8.898, 7.745, 6.146], [1.711, 3.65, 5.788], [1.023, 4.974, 6.399], [5.766, 0.5, 6.988], [10.216, 6.148, 12.403], [3.906, 9.176, 16.852], [5.43, 6.338, 5.863], [4.28, 2.982, 5.584], [6.608, 2.351, 10.831], [6.027, 9.98, 8.238], [9.657, 0.68, 7.918], [9.909, 4.718, 9.536], [5.428, 6.012, 7.478], [2.886, 7.628, 7.714], [1.308, 4.886, 8.001], [3.802, 4.948, 11.541], [2.365, 5.347, 12.254], [9.919, 5.189, 6.207], [6.662, 0.169, 9.51], [9.195, 8.36, 11.454], [6.574, 5.019, 8.115], [10.076, 2.051, 8.713], [5.82, 3.424, 5.791], [1.377, 2.994, 10.116], [6.737, 0.768, 10.995], [3.318, 1.904, 12.978], [1.234, 6.432, 11.871], [6.456, 7.503, 5.433], [3.572, 1.562, 10.297], [1.287, 6.42, 10.254], [7.07, 8.876, 7.648], [1.545, 7.958, 12.339], [7.573, 3.626, 10.803], [6.896, 4.589, 9.644], [9.098, 7.315, 12.71], [3.859, 0.95, 11.805], [9.414, 9.862, 10.812], [3.097, 2.569, 7.824], [2.08, 8.963, 5.628], [1.762, 10.338, 6.458], [2.645, 7.499, 6.109], [8.332, 1.097, 7.108], [2.472, 10.2, 7.902], [7.482, 9.965, 5.288], [10.321, 6.966, 8.158], [2.381, 8.779, 10.012], [4.007, 6.961, 5.42], [0.492, 5.802, 9.044], [2.991, 10.117, 12.088], [2.395, 1.121, 5.704], [9.429, 10.095, 9.17], [3.617, 4.192, 10.084], [0.201, 0.15, 6.788], [9.241, 6.435, 7.036], [7.943, 5.784, 7.728], [10.288, 3.157, 9.832], [3.154, 8.936, 8.636], [0.45, 10.184, 11.289], [2.902, 2.829, 9.496], [5.884, 4.93, 5.135], [5.618, 4.242, 21.848], [5.62, 7.743, 21.842], [8.146, 0.749, 22.042], [0.204, 7.834, 19.721], [8.143, 7.747, 22.039], [4.362, 0.742, 23.425], [5.439, 0.754, 19.724], [9.611, 4.245, 23.437], [2.892, 7.739, 22.032], [3.552, 6.431, 16.296], [1.679, 0.817, 18.241], [0.371, 0.755, 21.844], [9.371, 6.104, 20.043], [1.486, 6.085, 20.015], [4.363, 4.24, 23.431], [8.284, 2.748, 18.062], [10.088, 7.389, 16.271], [5.651, 2.494, 23.805], [4.285, 9.658, 19.774], [0.367, 4.243, 21.854], [9.612, 7.746, 23.426], [7.939, 6.067, 18.517], [0.043, 4.343, 19.776], [3.212, 2.488, 23.86], [1.366, 9.48, 20.229], [9.239, 4.514, 18.184], [0.403, 9.497, 23.788], [4.256, 2.416, 20.062], [1.78, 9.493, 22.321], [0.369, 7.741, 21.844], [2.896, 0.746, 22.035], [3.213, 9.49, 23.846], [9.262, 7.755, 18.158], [0.233, 0.72, 19.727], [5.526, 4.075, 19.716], [8.131, 9.426, 16.42], [8.462, 6.001, 23.859], [9.615, 0.747, 23.429], [5.622, 0.753, 21.846], [1.776, 2.493, 22.334], [9.872, 2.658, 16.567], [5.651, 9.494, 23.793], [4.741, 2.216, 15.222], [7.028, 5.995, 22.331], [2.838, 2.666, 18.574], [8.143, 4.246, 22.051], [9.539, 2.47, 19.676], [3.213, 5.996, 23.857], [5.341, 8.011, 19.832], [7.03, 9.497, 22.329], [6.791, 4.267, 18.14], [6.593, 7.842, 18.191], [2.069, 9.864, 16.954], [3.836, 4.492, 18.657], [4.36, 7.74, 23.421], [1.775, 5.99, 22.333], [8.464, 9.496, 23.857], [2.462, 5.984, 17.936], [0.402, 5.997, 23.805], [7.027, 2.497, 22.336], [4.702, 4.094, 12.607], [4.582, 1.477, 17.828], [6.853, 9.453, 20.219], [1.514, 2.514, 20.205], [1.334, 4.183, 18.227], [4.063, 7.084, 18.648], [6.839, 2.479, 20.059], [6.514, 5.974, 20.131], [8.464, 2.495, 23.865], [5.651, 5.994, 23.797], [0.403, 2.492, 23.808], [2.892, 4.242, 22.048], [9.34, 7.684, 14.327], [6.762, 0.33, 18.218], [4.772, 7.618, 16.804], [0.233, 9.447, 16.121], [0.817, 3.751, 16.151], [8.299, 6.351, 16.373], [5.978, 7.963, 15.457], [5.632, 0.939, 16.265], [1.336, 7.838, 17.849], [9.26, 0.385, 15.968], [7.512, 6.955, 12.906], [2.854, 2.146, 14.733], [9.394, 9.588, 19.799], [9.312, 0.597, 17.897], [2.523, 2.977, 16.546], [7.468, 4.456, 12.158], [6.032, 5.371, 12.741], [2.374, 0.521, 15.388], [7.978, 9.453, 18.509], [7.291, 6.912, 14.868], [7.354, 1.886, 16.303], [0.746, 5.74, 16.269], [6.259, 5.505, 14.57], [1.264, 3.214, 14.521]]}, "structure_after_r2SCAN": {"cell_angstrom": [10.5, 10.5, 29.0], "elements": "Si Si O O O O O Si O O Si O O O Si O O O Si O O Si Si O O O O Si O O O O Si O Si O Si O Si O O O O O Si O Si Si Si O O Si Si O O O O O O Si O O O O O Si O Si Si O Si O O O O Hf O Hf Hf Hf O O O O O O Hf Hf Hf O O O Hf Hf Hf O O O O O Hf O O O O Hf Hf O O Hf O Hf O O O Hf Hf O O O Hf Hf O O Hf O Hf Hf O Hf O Hf O O O O O O O O O O O O O O Ti O Ti O O Te O Te O Ti O O O O Ti O Ti Ti O O O O", "tags": "000111010100000011001001000110110001111011011111100000000101101100010110222122122112112112122112112122221111222212121212121111222122111111112222111111111111111111111111", "positions_angstrom": [[7.484, 8.54, 6.1], [7.099, 0.85, 6.088], [1.597, 6.34, 5.757], [5.42, 0.336, 11.8], [5.049, 6.168, 11.378], [8.218, 0.193, 11.466], [4.735, 9.194, 8.766], [1.813, 9.385, 11.423], [6.748, 2.186, 5.222], [9.072, 2.94, 10.872], [2.865, 2.581, 6.224], [6.34, 3.605, 7.332], [8.898, 7.745, 6.146], [1.711, 3.65, 5.788], [1.023, 4.974, 6.399], [5.766, 0.5, 6.988], [10.288, 6.185, 12.304], [4.413, 10.202, 16.355], [5.43, 6.338, 5.863], [4.28, 2.982, 5.584], [6.616, 2.342, 10.928], [6.027, 9.98, 8.238], [9.657, 0.68, 7.918], [9.962, 4.728, 9.589], [5.428, 6.012, 7.478], [2.886, 7.628, 7.714], [1.308, 4.886, 8.001], [3.898, 5.004, 11.536], [2.488, 5.545, 12.14], [9.919, 5.189, 6.207], [6.691, 0.236, 9.455], [9.27, 8.326, 11.149], [6.574, 5.019, 8.115], [10.076, 2.051, 8.713], [5.82, 3.424, 5.791], [1.411, 2.977, 10.107], [6.751, 0.749, 10.966], [3.499, 2.13, 12.702], [1.298, 6.538, 11.78], [6.456, 7.503, 5.433], [3.594, 1.458, 10.168], [1.334, 6.518, 10.172], [7.07, 8.876, 7.648], [1.534, 8.055, 12.316], [7.57, 3.628, 10.835], [6.916, 4.556, 9.644], [9.214, 7.412, 12.478], [3.9, 0.965, 11.704], [9.437, 9.883, 10.715], [3.097, 2.569, 7.824], [2.08, 8.963, 5.628], [1.762, 10.338, 6.458], [2.645, 7.499, 6.109], [8.332, 1.097, 7.108], [2.472, 10.2, 7.902], [7.482, 9.965, 5.288], [10.321, 6.966, 8.158], [2.43, 8.845, 10.045], [4.007, 6.961, 5.42], [0.506, 5.816, 9.034], [2.933, 10.243, 12.148], [2.395, 1.121, 5.704], [9.438, 10.08, 9.104], [3.712, 4.099, 10.166], [0.201, 0.15, 6.788], [9.241, 6.435, 7.036], [7.943, 5.784, 7.728], [10.313, 3.153, 9.841], [3.154, 8.936, 8.636], [0.434, 10.264, 11.259], [2.935, 2.795, 9.489], [5.884, 4.93, 5.135], [6.227, 5.238, 21.545], [6.23, 8.739, 21.538], [8.755, 1.745, 21.739], [0.835, 8.749, 19.405], [8.752, 8.743, 21.736], [4.971, 1.738, 23.122], [6.272, 1.79, 19.404], [10.22, 5.241, 23.134], [3.501, 8.735, 21.729], [3.978, 7.422, 15.972], [2.572, 1.702, 18.02], [0.98, 1.751, 21.541], [10.022, 7.068, 19.785], [2.139, 7.023, 19.712], [4.972, 5.236, 23.128], [8.902, 3.685, 17.574], [10.473, 8.047, 15.829], [6.261, 3.49, 23.502], [5.045, 10.712, 19.303], [0.976, 5.239, 21.551], [10.221, 8.742, 23.123], [8.568, 7.009, 18.302], [0.67, 5.21, 19.441], [3.821, 3.484, 23.557], [2.008, 10.418, 19.932], [9.877, 5.484, 17.929], [1.012, 10.493, 23.485], [4.921, 3.349, 19.695], [2.389, 10.489, 22.018], [0.978, 8.737, 21.54], [3.505, 1.742, 21.732], [3.822, 10.486, 23.543], [9.936, 8.615, 17.769], [0.996, 1.663, 19.39], [6.153, 5.057, 19.433], [8.747, 10.388, 16.04], [9.071, 6.996, 23.556], [10.224, 1.742, 23.126], [6.231, 1.749, 21.543], [2.385, 3.489, 22.031], [10.474, 3.624, 16.258], [6.26, 10.49, 23.49], [5.24, 2.693, 14.758], [7.637, 6.991, 22.027], [3.523, 3.578, 18.223], [8.752, 5.242, 21.748], [10.2, 3.295, 19.164], [3.822, 6.991, 23.554], [6.017, 9.049, 19.494], [7.639, 10.493, 22.026], [7.447, 5.187, 17.897], [7.328, 8.928, 17.929], [2.567, 10.675, 16.696], [4.478, 5.468, 18.353], [4.969, 8.736, 23.117], [2.384, 6.986, 22.03], [9.073, 10.492, 23.554], [3.103, 6.921, 17.721], [1.011, 6.993, 23.502], [7.637, 3.492, 22.033], [4.598, 4.37, 12.892], [5.5, 2.482, 17.502], [7.51, 10.492, 19.908], [2.139, 3.488, 19.872], [1.99, 5.11, 17.887], [4.76, 8.067, 18.276], [7.441, 3.523, 19.913], [7.116, 6.969, 19.83], [9.073, 3.491, 23.561], [6.26, 6.99, 23.494], [1.013, 3.488, 23.505], [3.501, 5.238, 21.745], [9.502, 8.076, 13.97], [8.05, 1.659, 18.152], [5.207, 8.584, 16.434], [0.864, 9.915, 15.457], [1.444, 4.63, 15.834], [8.688, 7.063, 16.156], [6.508, 8.649, 15.134], [6.364, 1.816, 15.915], [2.023, 8.778, 17.637], [10.164, 0.984, 15.511], [7.652, 7.031, 12.724], [3.3, 2.898, 14.372], [10.05, 10.492, 19.503], [10.583, 1.124, 17.348], [3.172, 3.85, 16.192], [7.432, 4.44, 12.218], [6.106, 5.501, 12.817], [2.509, 1.449, 15.196], [8.713, 10.421, 18.223], [7.551, 7.3, 14.678], [7.862, 2.98, 15.895], [1.245, 6.572, 15.868], [6.38, 5.948, 14.614], [1.796, 4.006, 14.186]]}, "run_times": ["melt and quench of 2 cells with the learned potential PET-MAD, 64 runs (168 atoms): 2,744 to 5,994 s each on 4 vCPUs (AMD EPYC, Intel Xeon).", "r²SCAN relaxation, 128 runs (168 atoms): 97 to 1,153 s each on 16 vCPUs (AMD EPYC, Intel Xeon).", "HSE06 single point, 4 runs (168 atoms): 422 to 689 s each on 16 vCPUs (AMD EPYC, Intel Xeon)."]}